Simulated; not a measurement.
{"formula": "HfTe", "space_group": "I4_1md", "property": "relaxed structure and formation energy", "method": {"name": "r²SCAN", "program": "dft", "known_error": "On compounds other than oxides and halides in our tests, it missed measured formation enthalpies by 0.06 eV per atom and volumes by 1.6% on average. Its competing phases and elements may have used any of our builds. Put on one zero, their energies agreed within 0.13 meV per atom in nine of ten, but about one magnetic run in fifty ended in another state."}, "notes": ["A learned potential took the relaxation's first steps, and DFT finished it. No distortion of lower symmetry was looked for, except any that an order of spins or orbitals brings, so the crystal may be unstable against one.", "The values with spin–orbit coupling rest on a further run, with no atom moved. All the others leave it out.", "The hull is built from a list of measured and predicted phases of these elements, in the same method. Most of those were relaxed by a learned potential and then loosely by DFT, which in a few left the potential's cell as it was.", "In our tests the cohesive energies of 22 transition metals missed by 0.4 eV per atom on average, and a compound carries its elements' errors in proportion.", "The formation energy is relative to hcp Hf and trigonal Te."], "caution": "Some of these results are doubtful; see the notes after them.", "values": {"formation_energy_eV_per_atom": -0.743, "energy_above_hull_meV_per_atom": 66, "cohesive_energy_eV_per_atom": 5.06, "band_gap_eV": 0.0, "states_at_fermi_level_per_eV_per_atom": 0.05, "unenhanced_sommerfeld_coefficient_mJ_per_K2_per_mol_of_atoms": 0.12, "density_g_per_cm3": 10.82, "volume_Å3_per_atom": 23.49, "magnetic_order": "none", "formation_energy_with_spin_orbit_eV_per_atom": -0.734, "band_gap_with_spin_orbit_eV": 0.0, "states_at_fermi_level_with_spin_orbit_per_eV_per_atom": 0.06, "dimensions_of_bonding": 3, "is_polar": true, "nearest_neighbours_Å": {"Hf–Te": 2.89}, "neighbours": {"Hf": "6 Te at 2.89 Å and 8 Hf (4 at 3.78 and 4 at 3.79 Å) [HfTe₆ trigonal prism]", "Te": "6 Hf at 2.89 Å"}, "lowest_mixture_of_other_formulas": [{"formula": "Hf3Te2", "space_group": "I4/mmm", "share_of_atoms": 0.625, "formation_energy_eV_per_atom": -0.698, "structure_is_from": "the Materials Project"}, {"formula": "HfTe2", "space_group": "P-3m1", "share_of_atoms": 0.375, "formation_energy_eV_per_atom": -0.994, "structure_is_from": "the Materials Project"}], "energy_above_that_mixture_meV_per_atom": 66}, "structure": {"cell": {"a": 3.791, "c": 13.076}, "sites": [["Hf", "4a", 0, 0, 0], ["Te", "4a", 0, 0, 0.4168]], "relaxed_in": "r²SCAN", "before_relaxation": {"source": "a calculated one from the Alexandria database", "space_group": "I4_1md", "cell": {"a": 3.802, "c": 13.077}, "sites": [["Hf", "4a", 0, 0, 0], ["Te", "4a", 0, 0, 0.4171]]}}, "notes_on_the_results": {"notes": ["The states at the Fermi level are averaged over about 0.1 eV. Its bands overlap so little that this average may be what gives it most of them, so they and the Sommerfeld coefficient are only rough.", "Through its 6 Te, Hf shares faces with 2 Hf, edges with 6 Hf, and corners with 12 Hf (Hf–Te–Hf 136°).", "Another structure of this formula, one from Alexandria in space group P4/nmm, lies 38 meV per atom below the crystal. That structure has a formation energy of −0.781 eV per atom and 25.7 Å³ per atom, and is listed with 4 atoms in its primitive cell. On its own mesh of k-points, that structure's gap is zero in r²SCAN.", "No lower state came from starting with parallel spins.", "It has no gap, as the valence and conduction bands overlap, by at least 0.07 eV.", "With spin–orbit coupling it has no gap, as the valence and conduction bands overlap by at least 0.08 eV. Without it there is none, as they overlap by at least 0.07 eV. The two overlaps come from different k-points, so a change in them needn't all be the coupling's.", "Its bands, in r²SCAN, touch or overlap only slightly, and that functional can close a real gap."]}, "run_times": {"relaxation_and_ground_state": ["The learned potential PET-MAD, first guess at the structure, which DFT may not use (4 atoms): 10 s on 4 vCPUs (AMD EPYC).", "r²SCAN single point, 4 runs (4 atoms): from 8 s (400 k-points, light settings) to 15 s (400 k-points, spin-polarised, light settings) on 4 vCPUs (Intel Xeon), summing to 44 s.", "r²SCAN relaxation (4 atoms, 400 k-points, 3 steps): 13 s on 4 vCPUs (Intel Xeon).", "r²SCAN relaxation (4 atoms, 2,352 k-points, 4 steps): 26 s on 16 vCPUs (Intel Xeon).", "r²SCAN single point with band energies, 3 runs (4 atoms, 512 k-points): from 11 s (bands at 10 k-points) to 30 s (bands at 212 k-points) on 4 vCPUs (Intel Xeon), summing to 57 s.", "r²SCAN single point with band energies (4 atoms, 512 k-points, bands at 653 k-points): 48 s on 16 vCPUs (Intel Xeon).", "r²SCAN single point with density of states (4 atoms, 1,728 k-points): 59 s on 4 vCPUs (Intel Xeon).", "r²SCAN+SOC single point with density of states (4 atoms, 1,728 k-points): 33 s on 16 vCPUs (Intel Xeon).", "r²SCAN+SOC single point with band energies (4 atoms, 1,728 k-points, bands at 12 k-points): 33 s on 16 vCPUs (Intel Xeon).", "Together these used 50 vCPU-minutes."]}}